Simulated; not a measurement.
{"formula": "CaLa2Pd4As4", "space_group": "Pmmm", "property": "plasma frequency and Fermi velocity", "method": {"name": "r²SCAN", "program": "The DFT code and BoltzTraP2 26.3.1", "known_error": "In our tests on 28 metals, its plasma frequencies missed the measured ones by 13% in the median and were mostly too high, most of all in the magnets Fe and FeSn, at 1.7 and 2.6 times the measured."}, "notes": ["BoltzTraP2 interpolated the bands from 408 irreducible k-points. The sums over the Fermi surface are at 300 K, without spin–orbit coupling. The plasma frequency is Drude's, unscreened. All electrons are taken to have one mean free path λ, which isn't calculated. Correlations that make electrons heavier are left out."], "values": {"plasma_frequency_eV": 2.31, "rms_fermi_velocity_1e5_m_per_s": 4.39, "resistivity_times_mean_free_path_1e-16_ohm_m2": 46.1, "lowest_plasma_frequency_eV": 2.05, "highest_plasma_frequency_eV": 2.44, "resistivity_times_mean_free_path_along_best_axis_1e-16_ohm_m2": 35.7, "resistivity_times_mean_free_path_along_worst_axis_1e-16_ohm_m2": 76.0}, "structure": {"cell": {"a": 4.153, "b": 4.323, "c": 12.736}, "sites": [["Ca", "1a", 0, 0, 0], ["La", "2r", 0, 0.5, 0.2956], ["Pd", "1c", 0, 0, 0.5], ["Pd", "1h", 0.5, 0.5, 0.5], ["Pd", "2s", 0.5, 0, 0.1869], ["As", "2s", 0.5, 0, 0.3818], ["As", "2t", 0.5, 0.5, 0.0983]], "relaxed_in": "r²SCAN", "starting_structure": "a calculated one, made by putting other elements into a structure from the Materials Project or the Crystallography Open Database and relaxing it with the learned potential PET-OMat"}, "ground_state": {"method": "r²SCAN", "program": "dft", "energy_above_hull_meV_per_atom": 18, "magnetic_order": "none"}, "notes_on_the_results": {"notes": ["The plasma frequency is 2.44 eV along a, 2.42 along b and 2.05 along c, with a root mean square of 2.31. On their own k-mesh, these sums have 0.22 states per eV and atom at the Fermi level.", "The resistivity times λ is 35.7 × 10⁻¹⁶ Ω m² along a, 41.8 along b and 76.0 along c, with a harmonic mean of 46.1."]}, "run_times": {"this_property": ["r²SCAN single point with band energies, 5 runs (11 atoms, 196 k-points): from 11 s (bands at 70 k-points) to 36 s (bands at 320 k-points) on 16 vCPUs, summing to 1.8 min.", "BoltzTraP2, band interpolation and Boltzmann transport, 3 runs (11 atoms, 5 bands): from 4 s (408 irreducible k-points) to 5 s (175 irreducible k-points) on 4 vCPUs (AMD EPYC), summing to 14 s.", "Together these used 30 vCPU-minutes."]}}